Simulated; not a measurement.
{"material": "amorphous Ag₁₀Se₉₀", "nominal_atomic_percent": {"Ag": 10.0, "Se": 90.0}, "how_its_cells_were_made": "The learned potential PET-MAD-S 1.6 cooled 6 melts of about 100 atoms (starting temperature 700 to 800 K) at 5.1 to 6 K/ps, under 1 GPa and with its pressure corrected to DFT's, to 45% of their starting temperature, and then to 300 K in a few ps. VASP, in r²SCAN+rVV10 without spin, then relaxed each glass's atoms and volume at 0 K. The melts were cooled under a load, which was chosen to bring six trial glasses near their measured densities. So fast a quench leaves more disorder than a real glass has, and the composition may really crystallise or unmix.", "cell": "Number 3 of 6. One cell's values scatter about the glass's.", "atoms_in_the_cell": {"Ag": 10, "Se": 90}, "structure": {"method": "A learned potential's quench, last relaxed in r²SCAN+rVV10 by our DFT code.", "cubic_cell_side_angstrom": 13.988, "positions_angstrom": {"Ag": [[9.18, 4.3, 6.81], [0.01, 13.35, 2.29], [0.66, 12.1, 13.66], [0.99, 13.44, 7.33], [5.42, 13.07, 13.46], [13.81, 1.84, 13.79], [2.49, 4.93, 13.78], [3.76, 12.86, 4.51], [11.63, 1.39, 9.2], [9.86, 6.73, 4.52]], "Se": [[11.41, 10.97, 0.08], [5.6, 10.38, 13.51], [13.2, 8.96, 4.74], [3.36, 6.14, 9.46], [2.19, 5.82, 3.52], [12.86, 5.33, 0.47], [5.92, 12.55, 8.91], [5.06, 6.82, 1.01], [6.2, 13.61, 2.01], [13.21, 8.55, 2.44], [1.83, 6.09, 11.38], [11.26, 5.76, 6.54], [11.01, 4.78, 10.28], [13.58, 12.72, 4.98], [0.2, 5.71, 4.78], [10.22, 12.12, 10.16], [6.32, 3.59, 10.59], [2.89, 13.69, 13.14], [7.89, 8.04, 7.52], [3.13, 7.9, 6.3], [2.56, 13.34, 10.86], [4.41, 2.96, 1.41], [11.77, 6.59, 2.11], [4.41, 11.13, 7.81], [7.46, 11.95, 5.32], [5.22, 4.69, 13.92], [1.88, 2.09, 4.28], [6.72, 7.2, 10.79], [13.15, 13.79, 12.34], [11.78, 12.62, 8.52], [1.19, 11.0, 1.9], [11.79, 10.77, 5.14], [8.46, 5.01, 12.96], [7.96, 10.45, 13.73], [0.95, 9.94, 11.95], [13.26, 7.86, 9.03], [12.13, 1.06, 1.6], [7.76, 6.16, 8.9], [11.15, 7.61, 8.03], [5.9, 2.45, 8.6], [9.12, 0.23, 7.03], [3.46, 0.49, 7.43], [6.69, 7.35, 5.56], [3.4, 11.87, 2.09], [3.95, 1.37, 5.25], [0.99, 4.85, 6.83], [1.66, 2.45, 12.05], [11.79, 2.84, 11.41], [5.69, 1.93, 12.13], [0.15, 1.61, 8.44], [8.36, 8.12, 13.84], [0.75, 4.13, 10.67], [13.28, 3.15, 6.94], [4.73, 7.96, 9.83], [9.61, 1.76, 12.05], [10.11, 2.67, 4.29], [8.5, 13.44, 1.39], [7.23, 0.35, 5.41], [9.1, 4.74, 3.01], [11.5, 9.53, 12.18], [4.84, 6.22, 6.37], [4.91, 10.08, 1.84], [0.56, 3.82, 1.27], [13.87, 11.57, 9.15], [1.92, 7.49, 0.56], [0.31, 9.62, 7.85], [9.22, 2.09, 8.47], [6.85, 3.65, 5.95], [11.01, 0.51, 5.66], [3.49, 2.48, 8.67], [9.74, 12.31, 3.01], [10.41, 6.08, 12.12], [8.94, 10.36, 9.12], [11.04, 13.13, 13.2], [3.0, 11.1, 10.55], [7.22, 7.42, 1.79], [2.17, 1.01, 2.23], [9.47, 9.26, 4.89], [6.26, 2.06, 2.62], [6.85, 4.53, 3.74], [12.23, 2.78, 3.28], [5.35, 11.0, 5.53], [7.0, 10.94, 10.24], [2.81, 8.05, 3.98], [7.17, 0.15, 11.82], [9.2, 3.03, 13.98], [1.59, 11.64, 5.57], [13.3, 8.26, 12.89], [9.37, 9.94, 2.65], [2.83, 8.81, 12.91]]}}, "density": {"method": "The volume that VASP's r²SCAN+rVV10 gave after the learned potential's quench.", "known_error": "It was about 4% under the measured density in 32 chalcogenide glasses and films.", "g_per_cm3": 4.97}, "thermal_conductivity": {"method": "Calculated by the harmonic theory of Allen and Feldman, in r²SCAN+rVV10 without spin, by our plane-wave PAW DFT code. That relaxed the cell's atoms again at its volume, to 0.003 eV/Å, and found its force constants by perturbation theory, at 420 eV and Γ. They were interpolated to 4×4×4 wavevectors. The long-ranged forces of the Born charges are left out in this cell, where the filled and empty levels at that k-point, which may be a defect's, lie within 0.5 eV, and the levels there are smeared by 0.05 eV. A mode's diffusivity sums its couplings to the others by the heat flux, and we gave that sum's delta function a Gaussian's standard deviation of 0.33 meV, which is four spacings of the lower half of the modes. The modes have Bose–Einstein statistics, and the structure is frozen at every temperature. Anharmonicity, the long free paths of sound waves, any electrons' heat and a film's interfaces are left out.", "known_error": "It usually reads low, and it failed its check on changes. For about 35 chalcogenide glasses and films at room temperature, it gave a median of about 0.75 of the measured value, and 0.6 to 1.15 for eight in ten. Most bulk selenides read about 0.7, as did Ge₂Sb₂Te₅, the best-measured film, while one laboratory's films and two Te-rich glasses mostly read high. It followed the changes among bulk Ge–Ga–Se glasses, but among like tellurides it did worse than assuming none. Other temperatures are unchecked, and many such glasses soften or crystallise below 600 K.", "at_300_k_w_per_m_k": 0.164, "along_x_y_and_z_at_300_k_w_per_m_k": [0.165, 0.188, 0.139], "by_temperature_w_per_m_k": {"100 K": 0.153, "150 K": 0.159, "200 K": 0.162, "250 K": 0.163, "300 K": 0.164, "400 K": 0.164, "500 K": 0.165, "600 K": 0.165}}, "run_times": ["r²SCAN+rVV10 relaxation, perturbation theory and Allen–Feldman sums in our DFT code (100 atoms): 3,227 s on 16 vCPUs (AMD EPYC)."]}